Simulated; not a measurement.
{"material": "Pt(111) on Ti-ended Ti₅Si₃(0001) (Mn₅Si₃ structure)", "family": "metal films on ceramics with which they would react", "design": {"metal": "Pt(111)", "substrate": "Ti5Si3(0001):Ti"}, "interface": "Pt(111) on Ti-ended Ti₅Si₃(0001) (Mn₅Si₃ structure)", "metal_structure": "fcc", "model": "A clean film on a clean face, at 0 K. It is strained to a common cell with at least six of its atoms to a layer, and never to a smaller one or a multiple of that, even where the two lattices match, so it usually meets the face at many different sites. The work of adhesion is the work to part them, or twice the metal's surface energy if that is less. The contact angle follows from it by the Young–Dupré equation.", "method": "r²SCAN+rVV10 with PAW at 450 eV, in the DFT code. The learned potential PET-MAD searched for the face's reconstruction and the film's placing, and DFT relaxed the lowest that it found, with the ceramic's lower half held and the film's outer layers rigid. There is no dipole correction. Each material's crystal and surface energy, and an insulator's band edges, were calculated once beforehand, and aren't among this design's timed runs.", "check_against_measurements": {"summary": "This method failed its check. On 45 pairs that would react, changes in the work of adhesion were 1.3 J/m² from those of liquid drops, mostly read at second hand, where 0.45 was allowed and predicting none gives 0.94. Under half of the large changes had the right sign. The drops' works were divided by 0.78, for temperature. A real drop lies on the products of its reaction, while this film lies on the unreacted crystal. The angle was not scored, and the height and any barrier are unchecked.", "properties": {}}, "warnings": ["This face's ending names its highest atoms, or an ionic crystal's highest cation, which needn't make up its whole outer plane."], "caution": "Some of these results are doubtful; see the notes after them.", "work_of_adhesion_J_per_m2": 4.2, "work_to_part_J_per_m2": 5.61, "work_to_part_before_sides_relax_J_per_m2": 7.56, "work_to_part_by_PET_MAD_J_per_m2": 5.06, "given_back_as_sides_relax_J_per_m2": {"film": 1.65, "ceramic": 0.31}, "contact_angle_degrees": 0, "metal_surface_energy_J_per_m2": 2.1, "ceramic_surface_energy_mean_of_both_faces_J_per_m2": 2.35, "first_layer_above_highest_ceramic_atom_angstrom": 1.09, "first_layer_to_nearest_ceramic_atom": {"Pt–Ti": {"least_angstrom": 2.54, "mean_angstrom": 2.62, "film_atoms": 7, "film_atoms_near_the_least": 7, "near_means_within_angstrom": 0.35}, "Pt–Si": {"least_angstrom": 2.4, "mean_angstrom": 3.0, "film_atoms": 7, "film_atoms_near_the_least": 3, "near_means_within_angstrom": 0.35}}, "in_the_top_angstrom_of_a_cell_of_the_bare_face": "2 Ti", "area_angstrom2": 47.8, "film_principal_strains": [0.0119, 0.0119], "angle_as_laid_between_film_shortest_in_plane_bond_and_face_shortest_repeat_degrees": 19.1, "k_mesh": [4, 4, 1], "crystals": ["Ti₅Si₃ is indexed in P63/mcm, with a = 7.432 Å, c = 5.100 Å, as DFT relaxed it. It started from the Crystallography Open Database's entry 1541130, which PET-MAD relaxed first."], "structure_relaxed_by_PET_MAD": {"cell_angstrom": [[-3.716, 6.436, 0.0], [-7.432, 0.0, 0.0], [0.0, 0.0, 28.428]], "elements": ["Ti", "Ti", "Ti", "Si", "Si", "Si", "Ti", "Ti", "Ti", "Ti", "Ti", "Si", "Si", "Si", "Ti", "Ti", "Ti", "Ti", "Ti", "Si", "Si", "Si", "Ti", "Ti", "Ti", "Ti", "Ti", "Si", "Si", "Si", "Ti", "Ti", "Pt", "Pt", "Pt", "Pt", "Pt", "Pt", "Pt", "Pt", "Pt", "Pt", "Pt", "Pt", "Pt", "Pt", "Pt", "Pt", "Pt", "Pt", "Pt", "Pt", "Pt", "Pt", "Pt", "Pt", "Pt", "Pt", "Pt", "Pt"], "positions_angstrom": [[-5.559, 0.001, 5.673], [-4.653, 4.814, 5.672], [-8.368, 1.624, 5.672], [-2.872, 0.001, 5.5], [-5.994, 2.489, 5.5], [-9.71, 3.949, 5.503], [-3.716, 2.146, 6.614], [-7.43, 4.292, 6.614], [-1.835, 0.001, 8.087], [-6.514, 1.591, 8.088], [-10.229, 4.846, 8.089], [-4.486, 0.0, 8.052], [-5.188, 3.886, 8.053], [-8.904, 2.551, 8.052], [-7.432, 4.291, 9.327], [-3.716, 2.145, 9.327], [-5.586, -0.003, 10.631], [-4.635, 4.839, 10.626], [-0.92, 1.593, 10.608], [-2.929, -0.0, 10.618], [-5.967, 2.538, 10.623], [-2.249, 3.895, 10.631], [-3.727, 2.133, 11.941], [-7.425, 4.306, 11.943], [-1.896, -0.01, 13.196], [-6.479, 1.636, 13.204], [-2.769, 4.792, 13.23], [-8.183, 6.434, 13.163], [-5.194, 3.862, 13.132], [-1.478, 2.568, 13.066], [-7.446, 4.271, 14.669], [-3.669, 2.161, 14.664], [-15.717, 11.35, 15.219], [-17.835, 12.855, 15.854], [-17.075, 8.958, 15.766], [-13.161, 12.833, 15.231], [-20.789, 10.309, 15.922], [-12.021, 7.931, 15.136], [-14.887, 8.612, 17.258], [-16.085, 10.689, 18.409], [-14.49, 6.35, 18.555], [-17.181, 8.092, 18.383], [-20.848, 11.665, 18.358], [-18.524, 10.555, 17.272], [-19.222, 6.599, 17.408], [-12.602, 8.823, 18.522], [-11.506, 5.698, 20.662], [-13.629, 7.537, 20.662], [-15.752, 9.376, 20.662], [-16.283, 6.618, 20.662], [-17.876, 11.215, 20.662], [-18.406, 8.457, 20.662], [-20.53, 10.296, 20.662], [-17.345, 9.683, 22.928], [-19.468, 11.522, 22.928], [-17.876, 6.924, 22.928], [-14.69, 10.602, 22.928], [-19.999, 8.763, 22.928], [-13.098, 6.005, 22.928], [-15.221, 7.844, 22.928]]}, "structure_relaxed_by_DFT": {"cell_angstrom": [[-3.716, 6.436, 0.0], [-7.432, 0.0, 0.0], [0.0, 0.0, 28.428]], "elements": ["Ti", "Ti", "Ti", "Si", "Si", "Si", "Ti", "Ti", "Ti", "Ti", "Ti", "Si", "Si", "Si", "Ti", "Ti", "Ti", "Ti", "Ti", "Si", "Si", "Si", "Ti", "Ti", "Ti", "Ti", "Ti", "Si", "Si", "Si", "Ti", "Ti", "Pt", "Pt", "Pt", "Pt", "Pt", "Pt", "Pt", "Pt", "Pt", "Pt", "Pt", "Pt", "Pt", "Pt", "Pt", "Pt", "Pt", "Pt", "Pt", "Pt", "Pt", "Pt", "Pt", "Pt", "Pt", "Pt", "Pt", "Pt"], "positions_angstrom": [[-5.559, 0.001, 5.673], [-4.653, 4.814, 5.672], [-8.368, 1.624, 5.672], [-2.872, 0.001, 5.5], [-5.994, 2.489, 5.5], [-9.71, 3.949, 5.503], [-3.716, 2.146, 6.614], [-7.43, 4.292, 6.614], [-1.835, 0.001, 8.087], [-6.514, 1.591, 8.088], [-10.229, 4.846, 8.089], [-4.486, 0.0, 8.052], [-5.188, 3.886, 8.053], [-8.904, 2.551, 8.052], [-7.432, 4.291, 9.327], [-3.716, 2.145, 9.327], [-5.586, -0.002, 10.604], [-4.631, 4.84, 10.592], [-0.915, 1.591, 10.565], [-2.924, -0.002, 10.588], [-5.965, 2.538, 10.607], [-2.247, 3.894, 10.628], [-3.729, 2.12, 11.914], [-7.422, 4.318, 11.919], [-1.884, -0.022, 13.113], [-6.482, 1.625, 13.13], [-2.774, 4.782, 13.183], [-8.177, 6.43, 13.183], [-5.199, 3.848, 13.119], [-1.471, 2.564, 13.026], [-7.446, 4.26, 14.622], [-3.653, 2.173, 14.597], [-15.729, 11.35, 15.188], [-17.859, 12.87, 15.786], [-17.082, 8.945, 15.674], [-13.18, 12.829, 15.23], [-20.782, 10.315, 15.866], [-12.026, 7.909, 15.077], [-14.918, 8.644, 17.196], [-16.11, 10.722, 18.338], [-14.536, 6.376, 18.456], [-17.222, 8.112, 18.264], [-20.869, 11.696, 18.271], [-18.507, 10.519, 17.258], [-19.253, 6.617, 17.364], [-12.644, 8.829, 18.423], [-11.496, 5.706, 20.537], [-13.62, 7.545, 20.537], [-15.743, 9.384, 20.537], [-16.274, 6.625, 20.537], [-17.866, 11.223, 20.537], [-18.397, 8.464, 20.537], [-20.521, 10.303, 20.537], [-17.336, 9.69, 22.804], [-19.459, 11.529, 22.804], [-17.866, 6.932, 22.804], [-14.681, 10.61, 22.804], [-19.99, 8.771, 22.804], [-13.089, 6.012, 22.804], [-15.212, 7.851, 22.804]]}, "work_of_adhesion_is_capped": "The calculated work to part is larger than the metal's own work of cohesion, so the work of adhesion is the latter. The work to part is the interface's, and a margin of under about 0.1 J/m² doesn't settle which would break first.", "notes_on_the_results": {"warnings": ["The first layer's atoms have moved sideways against one another by 0.9 Å in rms, so that layer has turned or rearranged under the rest of the film, and the results are for that structure. In PET-MAD this placing takes 5.06 J/m² to part, against a median of 4.82 for all 16.", "The ceramic's top, from which the height is taken, is at its highest Ti, and 0.20 Å above the bare face's. Of the atoms in its outer 1 Å, 2 of 2 Ti have risen by 0.18 to 0.20 Å.", "By PET-MAD's energies of known phases, these two would react, by 0.64 eV an atom. This is their contact before any new phase has grown."]}, "run_times": ["search of a film's placings with PET-MAD (60 atoms): 116 s on 16 vCPUs (AMD EPYC).", "r²SCAN+rVV10 relaxation of a slab, 6 runs (28 to 60 atoms): 36 to 540 s each on 16 vCPUs (AMD EPYC, Intel Xeon)."]}